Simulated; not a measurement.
{"formula": "Cu2V2O7", "space_group": "C2/c", "property": "band gap and magnetic moments under pressure", "method": {"name": "r²SCAN, from cells of slightly less and more volume with the shape and atoms relaxed, at 0 K", "program": "dft", "known_error": "In our tests of r²SCAN on nine mostly stiff crystals without moments, the gap's dE/d ln V was on average 1.0 eV from the measured one and its dE/dP 7 meV per GPa, though a soft crystal's error per GPa can be many times that, and those tests say nothing of a magnet's slopes."}, "notes": ["The remaining notes are on the crystal's structure and ground state.", "r²SCAN can choose the wrong magnetic order, or give one to a crystal that really has none."], "caution": "The crystal's structure or ground state is in some doubt; see the notes after the results.", "structure": {"cell": {"a": 7.75, "b": 7.951, "c": 10.087, "beta": 109.86}, "sites": [["Cu", "8f", 0.1889, 0.0714, 0.4856], ["V", "8f", 0.2211, 0.2797, 0.7861], ["O", "4e", 0, 0.6307, 0.25], ["O", "8f", 0.1237, 0.0903, 0.1023], ["O", "8f", 0.2741, 0.405, 0.1371], ["O", "8f", 0.2394, 0.2512, 0.3731]], "relaxed_in": "r²SCAN", "starting_structure": "a calculated one from the Materials Project"}, "values": {"gap_slope_with_pressure_meV_per_GPa": -37.9, "gap_slope_with_log_volume_eV": 2.62, "least_direct_gap_slope_with_log_volume_eV": 2.78, "log_moment_slope_with_log_volume": -0.01, "hydrostatic_bulk_modulus_GPa": 69.1}, "measured": ["Measured: bulk modulus 53.9 GPa (single crystal, single-crystal X-ray diffraction in helium)."], "ground_state": {"method": "r²SCAN", "program": "dft", "energy_above_hull_meV_per_atom": 0, "band_gap_eV": 1.37, "magnetic_order": "antiferromagnetic"}, "notes_on_the_results": {"notes": ["With 2% less and more volume (steps of 0.02 in ln V), and the shape and atoms relaxed, in the same magnetic order, the pressure changes by +1.52 and −1.24 GPa, which is a bulk modulus of 69.1 GPa. Each 1% of volume changes a by 0.73%, b by 0.15% and c by 0.10%, and the angles too.", "The r²SCAN gap changes by −49 meV when squeezed and by +55 meV when stretched, so dE/d ln V is 2.62 eV and dE/dP is −37.9 meV per GPa.", "The least direct gap changes by −52 meV when squeezed and by +59 meV when stretched, so its dE/d ln V is 2.78 eV and its dE/dP is −40.2 meV per GPa.", "The integral of the spin density's size, which is 0.17 μB per atom, changes by 0.00% when squeezed and by −0.03% when stretched, so d ln m/d ln V is −0.01.", "The remaining notes are on the crystal's structure and ground state.", "The crystal's relaxation moved far from the starting structure.", "Without a U, the gap in r²SCAN of a compound with moments on an open d shell can be several times too narrow."]}, "run_times": {"this_property": ["r²SCAN relaxation in a fixed cell, 7 runs (22 atoms, 144 k-points, spin-polarised): from 57 s (2 steps) to 2.0 min (5 steps) on 16 vCPUs (AMD EPYC), summing to 11 min.", "r²SCAN single point with band energies, 3 runs (22 atoms, 144 k-points, spin-polarised): from 32 s (bands at 39 k-points) to 43 s (bands at 55 k-points) on 16 vCPUs, summing to 1.9 min.", "Together these used 3.5 vCPU-hours."]}}